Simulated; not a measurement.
{"formula": "La12Co6Sb", "space_group": "Im-3", "property": "relaxed structure and formation energy", "method": {"name": "r²SCAN", "program": "dft", "known_error": "On magnetic metals in our tests, it missed measured formation enthalpies by 0.08 eV per atom and volumes by 2% on average. Its competing phases and elements may have used any of our builds. Put on one zero, their energies agreed within 0.13 meV per atom in nine of ten, but about one magnetic run in fifty ended in another state."}, "notes": ["A learned potential took the relaxation's first steps, and DFT finished it. No distortion of lower symmetry was looked for, except any that an order of spins or orbitals brings, so the crystal may be unstable against one.", "The values with spin–orbit coupling rest on a further run, with no atom moved and the spins started along c. All the others leave it out.", "The hull is built from a list of measured and predicted phases of these elements, in the same method. Most of those were relaxed by a learned potential and then loosely by DFT, which in a few left the potential's cell as it was.", "In our tests the cohesive energies of 22 transition metals missed by 0.4 eV per atom on average, and a compound carries its elements' errors in proportion.", "The states at the Fermi level are averaged over about 0.1 eV.", "The formation energy is relative to double hcp La, ferromagnetic fcc Co (lower in r²SCAN than its usual form) and rhombohedral Sb.", "Our list of phases has no other structure of this formula, so none was compared.", "r²SCAN puts the magnetic metals Cr, Fe and Co too low in energy beside many of their compounds, so one that has been made can seem unstable, most of all where that element is among its competing phases. In our tests, the formation energies of CoSb, Co₂P, Zr₂Co, HfCo₂, FeGe, FeSi and Cr₃Si lay about 0.1 to 0.2 eV per atom above measured ones, but those of Pt's alloys with Cr or Fe (CrPt₃, FePt, FePt₃ and Fe₃Pt) lay about as far below.", "r²SCAN can give a metal moments that are too large, or that the real one lacks, and can choose the wrong order."], "caution": "Some of these results are doubtful; see the notes after them.", "structure": {"cell": {"a": 10.201}, "sites": [["La", "24g", 0, 0.1929, 0.3117], ["Co", "12e", 0.1114, 0, 0.5], ["Sb", "2a", 0, 0, 0]], "relaxed_in": "r²SCAN", "before_relaxation": {"source": "a calculated one from the Alexandria database", "space_group": "Im-3", "cell": {"a": 10.149}, "sites": [["La", "24g", 0, 0.1884, 0.3128], ["Co", "12e", 0.1216, 0, 0.5], ["Sb", "2a", 0, 0, 0]]}}, "values": {"formation_energy_eV_per_atom": -0.15, "energy_above_hull_meV_per_atom": 75, "cohesive_energy_eV_per_atom": 4.26, "band_gap_eV": 0.0, "states_at_fermi_level_per_eV_per_atom": 0.65, "unenhanced_sommerfeld_coefficient_mJ_per_K2_per_mol_of_atoms": 1.54, "density_g_per_cm3": 6.7, "volume_Å3_per_atom": 27.94, "magnetic_order": "ferrimagnetic", "kind_of_order_is_decided_in_this_method": true, "net_moment_μB_per_formula_unit": 0.56, "formation_energy_with_spin_orbit_eV_per_atom": -0.152, "band_gap_with_spin_orbit_eV": 0.0, "states_at_fermi_level_with_spin_orbit_per_eV_per_atom": 0.64, "dimensions_of_bonding": 3, "is_polar": false, "nearest_neighbours_Å": {"Co–Co": 2.27, "La–Co": 2.77, "La–Sb": 3.74}, "neighbours": {"La": "3 Co (1 at 2.77 and 2 at 2.98 Å), 10 La at 3.68 to 3.94 Å and 1 Sb at 3.74 Å [1 more Co at 3.74 Å]", "Co": "1 Co at 2.27 Å and 6 La (2 at 2.77 and 4 at 2.98 Å)", "Sb": "12 La at 3.74 Å [icosahedron]"}, "lowest_mixture_of_other_formulas": [{"formula": "LaCo", "space_group": "P6_3/mmc", "share_of_atoms": 0.439, "formation_energy_eV_per_atom": -0.07, "structure_is_from": "our own calculations"}, {"formula": "La4Co", "space_group": "I4_1/amd", "share_of_atoms": 0.351, "formation_energy_eV_per_atom": -0.05, "structure_is_from": "Alexandria"}, {"formula": "La5CoSb2", "space_group": "Pbam", "share_of_atoms": 0.21, "formation_energy_eV_per_atom": -0.841, "structure_is_by_analogy": true}], "energy_above_that_mixture_meV_per_atom": 75}, "notes_on_the_results": {"notes": ["The relaxed crystal is itself among the listed phases, one from Alexandria.", "A non-collinear magnetic order, of which none was calculated, is likely to be lower."]}, "run_times": {"relaxation_and_ground_state": ["The learned potential PET-OMat, first guess at the structure, which DFT may not use (19 atoms): 16 s on 4 vCPUs (AMD EPYC).", "r²SCAN single point, 2 runs (19 atoms): 28 s (5×5×5 k-mesh, light settings) and 50 s (3×3×3 k-mesh, spin-polarised) on 4 vCPUs.", "r²SCAN single point, 12 runs (spin-polarised): from 15 s (19 atoms, 5×5×5 k-mesh, light settings) to 1.8 min (38 atoms, 64 k-points, light settings) on 16 vCPUs, summing to 8.4 min.", "r²SCAN relaxation (19 atoms, 5×5×5 k-mesh, spin-polarised, 6 steps): 42 s on 16 vCPUs (AMD EPYC).", "r²SCAN single point, 3 runs (19 atoms, 5×5×5 k-mesh, spin-polarised, light settings): 2.1 to 2.7 min each on 16 vCPUs (AMD EPYC), summing to 7.2 min.", "r²SCAN single point with band energies (19 atoms, 6×6×6 k-mesh, bands at 95 k-points, spin-polarised): 5.3 min on 16 vCPUs (Intel Xeon).", "r²SCAN single point with density of states (19 atoms, 32 k-points, 256-point k-mesh for the density of states, spin-polarised): 65 s on 16 vCPUs (Intel Xeon).", "r²SCAN+SOC single point with density of states (19 atoms, 32 k-points, 256-point k-mesh for the density of states): 2.8 min on 16 vCPUs (Intel Xeon).", "Together these used 6.9 vCPU-hours."]}}